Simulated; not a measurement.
{"material": "amorphous Ta₅₄Y₂₉Zr₁₇ oxide", "nominal_atomic_percent": {"O": 68.0, "Ta": 17.28, "Y": 9.28, "Zr": 5.44}, "how_its_cells_were_made": "The learned potential PET-MAD-S 1.6 cooled 6 melts of about 99 atoms (starting temperature 4100 to 4400 K) at 90 to 98 K/ps, with its pressure corrected to DFT's, to 45% of their starting temperature, and then to 300 K in a few ps. VASP, in r²SCAN+rVV10 without spin, then relaxed each glass's atoms and volume at 0 K. Springs kept the hot anions from pairing. So fast a quench leaves more disorder than a real glass has, and the composition may really crystallise or unmix.", "cell": "Number 6 of 6. One cell's values scatter about the glass's.", "atoms_in_the_cell": {"O": 70, "Ta": 18, "Y": 10, "Zr": 5}, "structure": {"method": "A learned potential's quench, last relaxed in r²SCAN+rVV10 by our DFT code.", "cubic_cell_side_angstrom": 11.029, "positions_angstrom": {"O": [[0.95, 8.56, 9.8], [6.92, 2.06, 3.23], [4.65, 5.11, 4.28], [1.93, 5.59, 4.3], [9.4, 5.56, 6.38], [3.8, 8.87, 2.65], [10.64, 0.16, 8.77], [3.1, 1.42, 0.96], [1.99, 2.81, 4.61], [5.29, 5.15, 9.2], [2.59, 0.09, 9.33], [8.41, 5.32, 8.94], [10.3, 10.56, 6.06], [3.68, 3.67, 2.25], [1.49, 5.6, 6.78], [9.75, 0.85, 2.65], [0.99, 2.75, 10.45], [2.32, 2.6, 8.28], [5.49, 10.5, 3.2], [9.3, 3.49, 2.39], [2.1, 5.93, 9.72], [4.43, 1.82, 3.66], [6.16, 4.19, 1.9], [2.49, 0.27, 2.96], [6.22, 8.12, 1.27], [5.62, 0.85, 8.84], [6.69, 9.72, 5.17], [2.56, 7.37, 0.84], [0.48, 2.94, 6.65], [8.46, 1.46, 10.53], [1.77, 0.37, 6.34], [8.09, 6.26, 1.62], [5.63, 0.86, 0.96], [0.84, 2.67, 2.18], [10.93, 6.31, 8.91], [6.4, 5.87, 6.83], [9.43, 9.64, 0.68], [6.07, 3.05, 5.48], [3.77, 6.68, 7.33], [3.6, 7.51, 4.83], [7.54, 3.09, 7.65], [7.18, 4.83, 4.04], [0.7, 5.34, 1.12], [0.39, 0.01, 0.52], [8.39, 8.47, 6.75], [9.25, 8.84, 9.22], [9.26, 3.12, 5.17], [0.49, 8.26, 1.7], [4.59, 7.63, 9.86], [3.99, 9.88, 0.37], [4.66, 6.22, 1.5], [6.55, 3.03, 10.19], [4.18, 1.44, 6.69], [8.29, 0.74, 5.03], [9.98, 6.84, 0.24], [4.04, 2.81, 9.96], [7.26, 7.46, 9.0], [5.66, 8.94, 7.78], [9.9, 2.89, 8.73], [2.36, 8.99, 7.27], [4.27, 10.11, 5.57], [9.25, 9.28, 3.72], [1.06, 9.12, 4.3], [7.08, 10.08, 10.13], [0.07, 8.06, 6.92], [6.21, 7.51, 4.13], [9.42, 4.07, 0.03], [10.31, 5.75, 3.36], [3.59, 3.96, 6.46], [7.95, 10.96, 7.4]], "Ta": [[7.41, 9.45, 8.33], [0.93, 9.61, 6.08], [0.91, 6.83, 10.99], [6.61, 0.98, 10.44], [2.54, 1.72, 10.15], [4.41, 8.0, 0.62], [5.43, 3.5, 3.52], [10.71, 9.96, 10.08], [3.31, 5.66, 5.59], [8.33, 3.59, 9.52], [2.36, 2.19, 6.41], [8.53, 9.84, 5.34], [2.47, 2.27, 2.81], [5.5, 6.73, 8.27], [4.11, 10.92, 1.93], [8.72, 2.13, 3.59], [9.8, 5.33, 1.64], [4.94, 8.9, 4.32]], "Y": [[4.74, 4.33, 0.29], [5.22, 3.03, 7.98], [10.34, 2.07, 0.71], [3.96, 10.46, 7.75], [0.72, 4.1, 8.65], [2.03, 7.45, 3.08], [5.83, 0.81, 5.07], [8.09, 8.02, 0.12], [9.61, 1.52, 7.06], [0.06, 4.65, 5.14]], "Zr": [[1.71, 7.19, 8.03], [7.61, 4.47, 5.94], [6.38, 6.24, 2.65], [10.64, 9.91, 2.27], [9.29, 6.9, 7.9]]}}, "density": {"method": "The volume that VASP's r²SCAN+rVV10 gave after the learned potential's quench.", "known_error": "It was 4% from the measured density (root mean square) in 45 oxide glasses and dense films.", "g_per_cm3": 7.08}, "thermal_conductivity": {"method": "Calculated by the harmonic theory of Allen and Feldman, in r²SCAN+rVV10 without spin, by our plane-wave PAW DFT code. That relaxed the cell's atoms again at its volume, to 0.003 eV/Å, and found its force constants by perturbation theory, at 500 eV and Γ. They were interpolated to 4×4×4 wavevectors, with the long-ranged forces of the Born charges. A mode's diffusivity sums its couplings to the others by the heat flux, and we gave that sum's delta function a Gaussian's standard deviation of 1 meV, which is four spacings of the lower half of the modes. The modes have Bose–Einstein statistics, and the structure is frozen at every temperature. Anharmonicity, the long free paths of sound waves, any electrons' heat and a film's interfaces are left out.", "known_error": "It usually reads low, and it failed its check on films. For about 55 bulk oxide glasses at room temperature, it gave a median 0.8 of the measured value, and 0.65 to 1.1 for eight in ten. About a quarter of those were measured as diffusivities, which we multiplied by our own heat capacities. For 19 oxide and nitride films the median was 0.8 too, but that range was 0.5 to 1.6, and it predicted the changes between one laboratory's films no better than assuming none. In–Zn and In–Ga–Zn oxides read 0.45 to 0.75, and no oxide of Hf or Zr could be checked. Other temperatures are nearly unchecked, and the cold values can be much lower still, as Si₃N₄'s was at 100 K.", "at_300_k_w_per_m_k": 0.827, "along_x_y_and_z_at_300_k_w_per_m_k": [0.828, 0.844, 0.81], "by_temperature_w_per_m_k": {"100 K": 0.42, "150 K": 0.578, "200 K": 0.69, "250 K": 0.77, "300 K": 0.827, "400 K": 0.9, "500 K": 0.941, "600 K": 0.966}}, "dielectric_response": {"method": "Perturbation theory in r²SCAN+rVV10 by our DFT code, on a shifted 2×2×2 mesh, with the ions' part from the harmonic modes at Γ. One soft mode can dominate that part in a cell.", "known_error": "These weren't themselves checked against measurements. In 356 oxide cells both constants were a median 2% above those of a method in VASP, whose static constant erred by about 25% against measured oxides. That one was 1.6 to 1.8 times too high for five of nine films with much La or Zr, and only 0.4 to 0.6 of the four highest measured constants, those of Nb₂O₅, SrTa₂O₆, LaLuO₃ and a bismuth borate.", "electronic_dielectric_constant": 4.36, "static_dielectric_constant": 20.5, "mean_born_charges_e": {"O": -2.47, "Ta": 5.88, "Y": 4.07, "Zr": 5.27}}, "run_times": ["r²SCAN+rVV10 relaxation, perturbation theory with a field and Allen–Feldman sums in our DFT code (103 atoms): 555 s on 16 vCPUs (AMD EPYC)."]}